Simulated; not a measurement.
{"material": "VB on c-BN(110)", "family": "contacts to nitride semiconductors", "design": {"semiconductor": "c-BN", "face": "(110)", "contact": "VB"}, "name": "VB on c-BN(110)", "semiconductor": "c-BN", "semiconductor_face": "(110)", "contact": "VB", "contact_structure": "relaxed from COD 2107291", "contact_space_group": "Cmcm", "spin": "none, so any magnetic order is left out", "terminating_element": null, "segregated_element": null, "method": "Periodic cells of alternating semiconductor and contact, each with two interfaces and its own orientation of the contact, which takes the strain. The learned potential PET-MAD chose each cell's endings and arrangement. Our DFT code then relaxed all but the semiconductor's middle in r²SCAN (PAW, 480 eV). A barrier joins r²SCAN's Fermi level to the bulk's HSE06 band edges through the electrostatic potential in that middle, with spin–orbit coupling in the valence edge. It and the interface energy are means of the cell's two interfaces. The interface energy is against the bulk semiconductor and the strained contact, whose strain energy is the learned potential's, at the chemical potentials given, which are in the middle of any range that is left free, and against the pure element for any added atoms. That with no reservoir has each cell at the potentials that favour it least, of those that the two crystals allow. A relaxation has settled once its forces are under 0.12 eV/Å and the next step promises under 0.03 eV, or once they are under 0.35 eV/Å and two steps have gained under 0.03 eV.", "check_against_measurements": {"summary": "This method failed its comparison with measurements on such contacts. Against published electron barriers of 13 contacts on GaN and AlN, it was 1.16 eV off (root mean square), though studies of n-type and p-type layers differ by more than that among themselves. Within one study, the difference between two contacts was 1.00 eV off, which is worse than the 0.42 eV of predicting none. AlGaN₂, BN, most compounds and interface energies are unchecked. That comparison came before the search was made to favour stoichiometric faces, and a rerun of most of its cases was still worse than predicting none. The calculated gaps of GaN and AlN are 3.15 and 5.61 eV, against a measured 3.43 (Liu et al., MRS Proceedings) and 6.02 (Physical Review B 82, 075208, 2010). So these values are this method's, and aren't known to be a real contact's.", "properties": {}}, "notes": ["every interface is clean and at 0 K; the search lets the outer 3 to 4 Å of each crystal mix, which for a reactive metal can take up most or all of the contact, as that may be only 11 Å thick", "the search is short and can miss the lowest arrangement, and the barriers have no image lowering or band bending", "the k-mesh is shifted to leave out the zone's centre, so states at a band's very edge aren't sampled; a negative barrier means that the Fermi level lies in the band, and its size is rough", "VASP supplied the band edges' small steps from the k-mesh to the true extrema, and the spin–orbit shift", "in choosing the cells, any more or less N than a stoichiometric face has was priced at whichever end of the semiconductor's range of chemical potentials favours it least"], "electron_barrier_eV": 3.16, "hole_barrier_eV": 2.62, "hse06_band_gap_eV": 5.78, "interface_energy_J_per_m2": 4.73, "interface_energy_with_no_reservoir_J_per_m2": 5.13, "values_are": "means over the cells", "cells_without_a_result": 0, "barrier_standard_error_eV": 0.16, "barrier_standard_error_is": "from the 0.27 eV by which such a contact's cells usually scatter", "chemical_potentials_against_the_elements_eV": {"B": -0.92, "N": -1.72, "V": -0.92}, "cells": [{"contact_face": "(010)", "contact_strains_percent": [3.3, -0.2], "area_angstrom2": 55.4, "formula": "B144N96V48", "electron_barrier_eV": 3.25, "hole_barrier_eV": 2.53, "interface_energy_J_per_m2": 4.89, "k_mesh": [4, 4, 1], "largest_force_eV_per_angstrom": 0.246, "relaxation_settled": true, "thickest_mixed_layer_angstrom": 0.0, "contact_atoms": 96, "contact_atoms_over_3.6_angstrom_from_the_semiconductors": 70, "structure_from_the_learned_potential": {"lattice_angstrom": [[5.11, 3.613, 0.0], [-5.11, 7.227, 0.0], [-1.735, 3.311, 37.229]], "species": ["V", "V", "V", "V", "V", "V", "B", "B", "B", "B", "B", "B", "B", "B", "B", "B", "B", "B", "V", "V", "V", "V", "V", "V", "N", "N", "B", "N", "N", "B", "N", "N", "B", "B", "B", "B", "N", "B", "N", "B", "N", "B", "B", "N", "N", "B", "N", "B", "N", "B", "N", "N", "N", "B", "B", "N", "B", "N", "B", "B", "N", "B", "B", "B", "B", "N", "N", "B", "B", "N", "N", "N", "B", "N", "N", "B", "N", "N", "B", "N", "B", "B", "N", "B", "N", "N", "N", "N", "N", "N", "B", "B", "B", "B", "B", "B", "N", "N", "N", "N", "N", "N", "B", "B", "B", "B", "B", "B", "N", "N", "N", "N", "N", "N", "B", "B", "B", "B", "B", "B", "N", "N", "N", "N", "N", "N", "B", "B", "B", "B", "B", "B", "N", "N", "N", "N", "N", "N", "B", "B", "B", "B", "B", "B", "N", "N", "N", "N", "N", "N", "B", "B", "B", "B", "B", "B", "B", "N", "N", "B", "B", "N", "B", "B", "B", "N", "N", "N", "N", "N", "N", "B", "B", "B", "N", "N", "N", "B", "B", "B", "B", "B", "B", "N", "N", "B", "N", "B", "N", "N", "B", "N", "B", "N", "N", "B", "B", "N", "B", "B", "N", "B", "N", "N", "B", "B", "B", "N", "B", "N", "B", "N", "N", "B", "N", "N", "V", "V", "V", "V", "V", "V", "B", "B", "B", "B", "B", "B", "B", "B", "B", "B", "B", "B", "V", "V", "V", "V", "V", "V", "V", "V", "V", "V", "V", "V", "B", "B", "B", "B", "B", "B", "B", "B", "B", "B", "B", "B", "V", "V", "V", "V", "V", "V", "V", "V", "V", "V", "V", "V", "B", "B", "B", "B", "B", "B", "B", "B", "B", "B", "B", "B", "V", "V", "V", "V", "V", "V"], "cartesian_positions_angstrom": [[0.553, 4.699, -13.81], [-2.015, 2.897, -13.801], [-1.172, 7.104, -13.798], [-3.738, 5.288, -13.799], [-0.324, 0.473, -13.782], [2.23, 2.285, -13.771], [-1.589, 4.999, -13.153], [2.661, 4.394, -13.119], [-3.313, 7.399, -13.115], [0.967, 6.814, -13.114], [0.128, 2.601, -13.11], [-0.768, 9.197, -13.085], [-2.435, 6.187, -12.234], [-0.718, 3.837, -12.212], [1.799, 5.588, -12.2], [3.521, 3.22, -12.176], [0.928, 1.358, -12.152], [0.089, 7.988, -12.152], [-0.276, 5.877, -11.472], [-1.218, 1.844, -11.46], [-4.565, 6.443, -11.436], [-2.814, 4.104, -11.407], [-2.118, 8.273, -11.361], [1.383, 3.482, -11.361], [2.571, 6.266, -9.651], [2.51, 2.592, -9.619], [1.25, 5.433, -9.597], [0.019, 2.601, -9.597], [-0.008, 6.262, -9.536], [-1.328, 5.53, -9.505], [-2.561, 6.404, -9.485], [0.013, 9.906, -9.498], [-3.792, 5.519, -9.5], [-1.25, 9.098, -9.478], [1.272, 1.858, -9.377], [-1.28, 1.86, -9.373], [1.276, 4.47, -8.333], [0.008, 7.22, -8.323], [-1.298, 4.485, -8.334], [-0.016, 3.617, -8.326], [1.293, 8.098, -8.324], [-2.553, 3.595, -8.33], [2.54, 3.594, -8.294], [3.815, 4.467, -8.276], [-1.261, 8.126, -8.271], [0.003, -0.022, -8.27], [-3.84, 8.1, -8.264], [-2.54, 7.244, -8.25], [2.552, 6.305, -7.039], [1.271, 5.415, -7.026], [2.543, 2.701, -7.021], [-0.003, 6.309, -7.032], [-0.01, 2.71, -7.03], [-1.28, 5.408, -7.016], [-3.818, 5.406, -7.004], [0.009, 9.919, -6.999], [-1.272, 9.03, -6.986], [-2.549, 6.315, -7.003], [-1.283, 1.8, -6.985], [1.265, 1.806, -6.98], [1.276, 4.508, -5.758], [-0.0, 7.215, -5.744], [-2.558, 3.608, -5.749], [-0.004, 3.611, -5.739], [2.555, 3.611, -5.735], [1.276, 8.117, -5.743], [-1.279, 4.508, -5.75], [-2.553, 7.217, -5.727], [0.003, -0.006, -5.732], [-1.278, 8.119, -5.733], [3.832, 4.512, -5.733], [1.276, 0.901, -5.727], [1.277, 5.417, -4.469], [0.001, 2.708, -4.468], [-0.002, 6.317, -4.471], [-3.834, 5.418, -4.46], [2.553, 6.321, -4.477], [2.556, 2.708, -4.468], [-1.277, 5.414, -4.462], [-2.555, 6.316, -4.463], [1.28, 1.809, -4.453], [-1.276, 9.03, -4.46], [-0.003, 9.935, -4.468], [-1.278, 1.809, -4.457], [1.278, 8.13, -3.194], [1.278, 0.903, -3.194], [3.832, 4.517, -3.194], [-1.278, 4.517, -3.194], [-1.278, 8.13, -3.194], [1.278, 4.517, -3.194], [-2.555, 7.227, -3.194], [2.555, 3.613, -3.194], [0.0, 3.613, -3.194], [0.0, 7.227, -3.194], [-5.11, 7.227, -3.194], [-2.555, 3.613, -3.194], [-2.555, 6.323, -1.916], [2.555, 2.71, -1.916], [0.0, 2.71, -1.916], [0.0, 6.323, -1.916], [0.0, 9.936, -1.916], [2.555, 6.323, -1.916], [-1.278, 9.033, -1.916], [-1.278, 1.807, -1.916], [1.278, 5.42, -1.916], [-3.832, 5.42, -1.916], [1.278, 1.807, -1.916], [-1.278, 5.42, -1.916], [-1.278, 8.13, -0.639], [3.832, 4.517, -0.639], [1.278, 4.517, -0.639], [1.278, 8.13, -0.639], [1.278, 0.903, -0.639], [-1.278, 4.517, -0.639], [-5.11, 7.227, -0.639], [0.0, 3.613, -0.639], [-2.555, 3.613, -0.639], [-2.555, 7.227, -0.639], [2.555, 3.613, -0.639], [0.0, 7.227, -0.639], [0.0, 9.936, 0.639], [0.0, 2.71, 0.639], [2.555, 6.323, 0.639], [-2.555, 6.323, 0.639], [2.555, 2.71, 0.639], [0.0, 6.323, 0.639], [1.278, 1.807, 0.639], [1.278, 5.42, 0.639], [-1.278, 5.42, 0.639], [-1.278, 9.033, 0.639], [-1.278, 1.807, 0.639], [-3.832, 5.42, 0.639], [1.278, 0.903, 1.916], [1.278, 4.517, 1.916], [-1.278, 4.517, 1.916], [-1.278, 8.13, 1.916], [3.832, 4.517, 1.916], [1.278, 8.13, 1.916], [2.555, 3.613, 1.916], [-2.555, 3.613, 1.916], [0.0, 7.227, 1.916], [-5.11, 7.227, 1.916], [0.0, 3.613, 1.916], [-2.555, 7.227, 1.916], [2.555, 2.71, 3.194], [2.555, 6.323, 3.194], [0.0, 6.323, 3.194], [0.0, 9.936, 3.194], [0.0, 2.71, 3.194], [-2.555, 6.323, 3.194], [-1.278, 1.807, 3.194], [-1.278, 5.42, 3.194], [-3.832, 5.42, 3.194], [1.278, 1.807, 3.194], [1.278, 5.42, 3.194], [-1.278, 9.033, 3.194], [0.001, 7.225, 4.457], [1.279, 4.515, 4.466], [1.277, 8.128, 4.471], [-2.553, 3.611, 4.458], [-2.556, 7.228, 4.455], [-1.275, 4.512, 4.465], [0.004, 3.612, 4.459], [2.554, 3.61, 4.463], [-0.001, -0.002, 4.466], [1.275, 0.9, 4.476], [-1.277, 8.128, 4.471], [3.831, 4.512, 4.474], [-0.001, 6.32, 5.732], [2.559, 6.316, 5.733], [-2.556, 6.321, 5.73], [-1.275, 5.416, 5.728], [1.283, 5.416, 5.729], [-3.833, 5.42, 5.738], [-0.001, 2.703, 5.743], [2.55, 2.706, 5.749], [-0.002, 9.93, 5.752], [-1.274, 1.798, 5.747], [-1.284, 9.035, 5.741], [1.273, 1.804, 5.747], [-0.009, 7.233, 6.979], [-2.545, 3.61, 6.99], [-2.564, 7.223, 6.982], [-1.273, 4.508, 6.998], [1.284, 4.511, 7.003], [0.009, 3.609, 7.003], [1.272, 8.125, 7.024], [2.56, 3.611, 7.012], [-1.29, 8.128, 7.026], [3.84, 4.508, 7.037], [0.001, -0.005, 7.024], [1.277, 0.894, 7.04], [1.294, 5.445, 8.252], [-0.007, 6.298, 8.256], [2.573, 6.329, 8.276], [-1.274, 5.406, 8.268], [1.262, 9.026, 8.296], [-2.57, 6.285, 8.274], [-1.295, 9.038, 8.322], [-1.26, 1.817, 8.326], [-0.007, 9.903, 8.339], [1.286, 1.801, 8.33], [0.027, 2.696, 8.326], [2.54, 2.692, 8.331], [-0.005, 7.283, 9.37], [-2.556, 7.29, 9.373], [-2.523, 3.689, 9.484], [1.281, 4.615, 9.489], [2.506, 3.739, 9.493], [-1.261, 4.502, 9.5], [0.048, 3.728, 9.512], [3.823, 4.466, 9.534], [-1.256, 8.029, 9.595], [-0.029, 0.03, 9.6], [1.23, 8.019, 9.613], [-3.819, 8.083, 9.649], [1.694, 6.458, 11.345], [0.083, 8.903, 11.357], [0.989, 2.293, 11.407], [-0.778, 4.633, 11.444], [-2.526, 7.264, 11.456], [3.528, 4.075, 11.47], [-0.378, 6.774, 12.144], [-1.22, 2.566, 12.152], [-2.896, 5.024, 12.175], [-4.62, 7.391, 12.196], [-2.023, 9.258, 12.206], [1.365, 4.377, 12.228], [-2.077, 3.774, 13.085], [-1.176, 8.02, 13.102], [0.491, 5.591, 13.107], [-0.34, 1.392, 13.112], [-3.756, 6.2, 13.116], [2.214, 3.191, 13.149], [0.923, 7.703, 13.766], [-1.63, 5.892, 13.782], [2.63, 5.295, 13.796], [-3.32, 8.316, 13.796], [0.066, 3.48, 13.798], [-0.754, 10.117, 13.807], [-0.35, 1.382, 15.459], [2.208, 3.19, 15.466], [-2.053, 3.791, 15.448], [0.499, 5.596, 15.452], [-3.753, 6.198, 15.455], [-1.199, 8.004, 15.452], [2.632, 5.296, 16.116], [0.076, 3.489, 16.115], [0.929, 7.704, 16.107], [-1.626, 5.896, 16.11], [-0.773, 10.114, 16.119], [-3.328, 8.306, 16.115], [3.485, 4.093, 17.128], [0.928, 2.284, 17.125], [1.78, 6.501, 17.121], [-0.776, 4.693, 17.122], [0.078, 8.908, 17.122], [-2.476, 7.102, 17.122], [1.353, 4.394, 17.784], [-1.202, 2.587, 17.784], [-0.348, 6.801, 17.781], [-2.904, 4.994, 17.782], [-2.052, 9.21, 17.782], [-4.606, 7.403, 17.783], [3.482, 4.093, 19.444], [0.927, 2.286, 19.443], [1.779, 6.5, 19.443], [-0.776, 4.694, 19.444], [0.078, 8.908, 19.442], [-2.478, 7.102, 19.442], [1.353, 4.394, 20.104], [-1.203, 2.585, 20.103], [-0.348, 6.8, 20.102], [-2.903, 4.994, 20.102], [-2.052, 9.212, 20.097], [-4.608, 7.403, 20.099], [2.205, 3.189, 21.109], [-0.351, 1.382, 21.11], [0.502, 5.597, 21.117], [-2.054, 3.79, 21.115], [-1.2, 8.007, 21.105], [-3.755, 6.199, 21.109], [0.073, 3.49, 21.773], [2.63, 5.297, 21.779], [-1.627, 5.898, 21.772], [0.93, 7.705, 21.771], [-3.329, 8.31, 21.759], [-0.777, 10.115, 21.767]]}, "structure_relaxed_in_r2scan": {"lattice_angstrom": [[5.11, 3.613, 0.0], [-5.11, 7.227, 0.0], [-1.714, 3.305, 37.191]], "species": ["V", "V", "V", "V", "V", "V", "B", "B", "B", "B", "B", "B", "B", "B", "B", "B", "B", "B", "V", "V", "V", "V", "V", "V", "N", "N", "B", "N", "N", "B", "N", "N", "B", "B", "B", "B", "N", "B", "N", "B", "N", "B", "B", "N", "N", "B", "N", "B", "N", "B", "N", "N", "N", "B", "B", "N", "B", "N", "B", "B", "N", "B", "B", "B", "B", "N", "N", "B", "B", "N", "N", "N", "B", "N", "N", "B", "N", "N", "B", "N", "B", "B", "N", "B", "N", "N", "N", "N", "N", "N", "B", "B", "B", "B", "B", "B", "N", "N", "N", "N", "N", "N", "B", "B", "B", "B", "B", "B", "N", "N", "N", "N", "N", "N", "B", "B", "B", "B", "B", "B", "N", "N", "N", "N", "N", "N", "B", "B", "B", "B", "B", "B", "N", "N", "N", "N", "N", "N", "B", "B", "B", "B", "B", "B", "N", "N", "N", "N", "N", "N", "B", "B", "B", "B", "B", "B", "B", "N", "N", "B", "B", "N", "B", "B", "B", "N", "N", "N", "N", "N", "N", "B", "B", "B", "N", "N", "N", "B", "B", "B", "B", "B", "B", "N", "N", "B", "N", "B", "N", "N", "B", "N", "B", "N", "N", "B", "B", "N", "B", "B", "N", "B", "N", "N", "B", "B", "B", "N", "B", "N", "B", "N", "N", "B", "N", "N", "V", "V", "V", "V", "V", "V", "B", "B", "B", "B", "B", "B", "B", "B", "B", "B", "B", "B", "V", "V", "V", "V", "V", "V", "V", "V", "V", "V", "V", "V", "B", "B", "B", "B", "B", "B", "B", "B", "B", "B", "B", "B", "V", "V", "V", "V", "V", "V", "V", "V", "V", "V", "V", "V", "B", "B", "B", "B", "B", "B", "B", "B", "B", "B", "B", "B", "V", "V", "V", "V", "V", "V"], "cartesian_positions_angstrom": [[0.519, 4.698, -13.809], [-2.049, 2.887, -13.786], [-1.198, 7.102, -13.775], [-3.773, 5.281, -13.792], [-0.359, 0.47, -13.778], [2.198, 2.281, -13.749], [-1.622, 5.0, -13.144], [2.635, 4.389, -13.116], [-3.349, 7.385, -13.102], [0.933, 6.808, -13.105], [0.1, 2.596, -13.112], [-0.801, 9.188, -13.076], [-2.48, 6.184, -12.208], [-0.746, 3.833, -12.198], [1.779, 5.59, -12.201], [3.488, 3.208, -12.16], [0.88, 1.341, -12.137], [0.076, 7.986, -12.135], [-0.284, 5.846, -11.459], [-1.248, 1.824, -11.493], [-4.618, 6.399, -11.422], [-2.824, 4.118, -11.402], [-2.143, 8.311, -11.36], [1.358, 3.492, -11.365], [2.572, 6.308, -9.665], [2.506, 2.612, -9.636], [1.261, 5.458, -9.616], [0.026, 2.634, -9.59], [-0.007, 6.29, -9.553], [-1.336, 5.54, -9.534], [-2.552, 6.44, -9.491], [0.021, 9.939, -9.499], [-3.772, 5.537, -9.53], [-1.226, 9.114, -9.501], [1.27, 1.884, -9.367], [-1.269, 1.865, -9.412], [1.287, 4.497, -8.347], [0.012, 7.244, -8.352], [-1.284, 4.513, -8.339], [-0.006, 3.639, -8.358], [1.3, 8.128, -8.334], [-2.542, 3.625, -8.357], [2.55, 3.613, -8.314], [3.824, 4.497, -8.288], [-1.257, 8.154, -8.286], [0.008, 0.004, -8.287], [-3.84, 8.125, -8.259], [-2.536, 7.267, -8.271], [2.557, 6.32, -7.047], [1.278, 5.423, -7.047], [2.554, 2.712, -7.026], [0.009, 6.326, -7.04], [-0.005, 2.722, -7.033], [-1.271, 5.424, -7.038], [-3.817, 5.418, -7.025], [0.012, 9.939, -7.006], [-1.26, 9.039, -7.012], [-2.544, 6.33, -7.002], [-1.282, 1.813, -7.003], [1.27, 1.821, -6.993], [1.279, 4.517, -5.759], [0.004, 7.221, -5.757], [-2.555, 3.613, -5.761], [-0.003, 3.618, -5.754], [2.557, 3.62, -5.747], [1.28, 8.126, -5.749], [-1.276, 4.516, -5.757], [-2.545, 7.224, -5.737], [0.006, -0.001, -5.739], [-1.271, 8.132, -5.74], [3.836, 4.521, -5.736], [1.281, 0.905, -5.735], [1.275, 5.418, -4.476], [0.002, 2.713, -4.469], [0.002, 6.323, -4.472], [-3.828, 5.418, -4.47], [2.55, 6.325, -4.474], [2.557, 2.712, -4.47], [-1.274, 5.416, -4.475], [-2.551, 6.322, -4.463], [1.279, 1.808, -4.466], [-1.273, 9.033, -4.468], [0.005, 9.937, -4.465], [-1.279, 1.813, -4.465], [1.278, 8.13, -3.194], [1.278, 0.903, -3.194], [3.832, 4.517, -3.194], [-1.278, 4.517, -3.194], [-1.278, 8.13, -3.194], [1.278, 4.517, -3.194], [-2.555, 7.227, -3.194], [2.555, 3.613, -3.194], [0.0, 3.613, -3.194], [0.0, 7.227, -3.194], [-5.11, 7.227, -3.194], [-2.555, 3.613, -3.194], [-2.555, 6.323, -1.916], [2.555, 2.71, -1.916], [0.0, 2.71, -1.916], [0.0, 6.323, -1.916], [0.0, 9.936, -1.916], [2.555, 6.323, -1.916], [-1.278, 9.033, -1.916], [-1.278, 1.807, -1.916], [1.278, 5.42, -1.916], [-3.832, 5.42, -1.916], [1.278, 1.807, -1.916], [-1.278, 5.42, -1.916], [-1.278, 8.13, -0.639], [3.832, 4.517, -0.639], [1.278, 4.517, -0.639], [1.278, 8.13, -0.639], [1.278, 0.903, -0.639], [-1.278, 4.517, -0.639], [-5.11, 7.227, -0.639], [0.0, 3.613, -0.639], [-2.555, 3.613, -0.639], [-2.555, 7.227, -0.639], [2.555, 3.613, -0.639], [0.0, 7.227, -0.639], [0.0, 9.936, 0.639], [0.0, 2.71, 0.639], [2.555, 6.323, 0.639], [-2.555, 6.323, 0.639], [2.555, 2.71, 0.639], [0.0, 6.323, 0.639], [1.278, 1.807, 0.639], [1.278, 5.42, 0.639], [-1.278, 5.42, 0.639], [-1.278, 9.033, 0.639], [-1.278, 1.807, 0.639], [-3.832, 5.42, 0.639], [1.278, 0.903, 1.916], [1.278, 4.517, 1.916], [-1.278, 4.517, 1.916], [-1.278, 8.13, 1.916], [3.832, 4.517, 1.916], [1.278, 8.13, 1.916], [2.555, 3.613, 1.916], [-2.555, 3.613, 1.916], [0.0, 7.227, 1.916], [-5.11, 7.227, 1.916], [0.0, 3.613, 1.916], [-2.555, 7.227, 1.916], [2.555, 2.71, 3.194], [2.555, 6.323, 3.194], [0.0, 6.323, 3.194], [0.0, 9.936, 3.194], [0.0, 2.71, 3.194], [-2.555, 6.323, 3.194], [-1.278, 1.807, 3.194], [-1.278, 5.42, 3.194], [-3.832, 5.42, 3.194], [1.278, 1.807, 3.194], [1.278, 5.42, 3.194], [-1.278, 9.033, 3.194], [0.001, 7.228, 4.466], [1.28, 4.514, 4.464], [1.277, 8.133, 4.47], [-2.555, 3.611, 4.469], [-2.555, 7.231, 4.466], [-1.278, 4.516, 4.465], [0.001, 3.612, 4.47], [2.558, 3.61, 4.475], [-0.003, -0.002, 4.478], [1.274, 0.903, 4.473], [-1.275, 8.133, 4.468], [3.834, 4.517, 4.472], [0.004, 6.327, 5.736], [2.562, 6.324, 5.742], [-2.554, 6.322, 5.736], [-1.27, 5.418, 5.739], [1.287, 5.415, 5.74], [-3.834, 5.423, 5.75], [-0.0, 2.706, 5.749], [2.551, 2.707, 5.754], [-0.004, 9.931, 5.757], [-1.274, 1.798, 5.761], [-1.286, 9.034, 5.756], [1.273, 1.804, 5.761], [-0.009, 7.238, 6.997], [-2.538, 3.615, 7.017], [-2.566, 7.225, 7.005], [-1.268, 4.519, 7.006], [1.286, 4.52, 7.005], [0.013, 3.61, 7.028], [1.276, 8.129, 7.029], [2.558, 3.613, 7.038], [-1.288, 8.134, 7.033], [3.838, 4.517, 7.046], [-0.005, -0.002, 7.047], [1.274, 0.897, 7.046], [1.292, 5.456, 8.274], [-0.011, 6.316, 8.264], [2.574, 6.34, 8.29], [-1.271, 5.418, 8.29], [1.266, 9.027, 8.318], [-2.567, 6.295, 8.29], [-1.294, 9.049, 8.36], [-1.265, 1.822, 8.357], [-0.001, 9.907, 8.347], [1.287, 1.809, 8.36], [0.024, 2.704, 8.335], [2.541, 2.702, 8.339], [-0.014, 7.301, 9.372], [-2.552, 7.275, 9.416], [-2.509, 3.688, 9.505], [1.277, 4.627, 9.494], [2.493, 3.729, 9.536], [-1.262, 4.514, 9.502], [0.056, 3.724, 9.534], [3.823, 4.477, 9.556], [-1.259, 8.05, 9.595], [-0.021, 0.029, 9.616], [1.223, 8.026, 9.641], [-3.821, 8.106, 9.669], [1.679, 6.497, 11.364], [0.07, 8.902, 11.369], [0.996, 2.303, 11.406], [-0.799, 4.584, 11.426], [-2.538, 7.235, 11.499], [3.541, 4.031, 11.463], [-0.408, 6.753, 12.14], [-1.212, 2.559, 12.14], [-2.91, 5.008, 12.165], [-4.618, 7.389, 12.205], [-2.035, 9.245, 12.201], [1.34, 4.369, 12.211], [-2.09, 3.76, 13.082], [-1.189, 8.008, 13.115], [0.473, 5.571, 13.104], [-0.355, 1.381, 13.109], [-3.764, 6.188, 13.12], [2.2, 3.186, 13.146], [0.909, 7.693, 13.753], [-1.646, 5.883, 13.783], [2.623, 5.288, 13.778], [-3.338, 8.3, 13.791], [0.05, 3.468, 13.797], [-0.77, 10.111, 13.812], [-0.36, 1.371, 15.46], [2.195, 3.18, 15.465], [-2.062, 3.78, 15.447], [0.491, 5.587, 15.455], [-3.761, 6.19, 15.46], [-1.208, 7.998, 15.456], [2.621, 5.287, 16.102], [0.066, 3.48, 16.105], [0.918, 7.694, 16.094], [-1.636, 5.887, 16.104], [-0.784, 10.105, 16.11], [-3.338, 8.297, 16.105], [3.473, 4.084, 17.118], [0.919, 2.275, 17.115], [1.771, 6.492, 17.11], [-0.787, 4.682, 17.112], [0.069, 8.898, 17.111], [-2.488, 7.093, 17.115], [1.344, 4.385, 17.764], [-1.211, 2.576, 17.766], [-0.357, 6.791, 17.761], [-2.915, 4.984, 17.763], [-2.061, 9.201, 17.764], [-4.618, 7.394, 17.765], [3.472, 4.081, 19.432], [0.917, 2.278, 19.432], [1.769, 6.49, 19.431], [-0.784, 4.683, 19.434], [0.068, 8.899, 19.428], [-2.485, 7.093, 19.431], [1.345, 4.385, 20.085], [-1.214, 2.574, 20.085], [-0.357, 6.79, 20.083], [-2.914, 4.985, 20.08], [-2.062, 9.202, 20.078], [-4.618, 7.394, 20.081], [2.195, 3.18, 21.093], [-0.359, 1.373, 21.092], [0.493, 5.587, 21.101], [-2.063, 3.78, 21.092], [-1.21, 7.998, 21.083], [-3.764, 6.19, 21.09], [0.065, 3.481, 21.74], [2.622, 5.286, 21.748], [-1.634, 5.89, 21.739], [0.922, 7.696, 21.736], [-3.34, 8.299, 21.729], [-0.786, 10.103, 21.736]]}}, {"contact_face": "(110)", "contact_strains_percent": [-0.2, -2.5], "area_angstrom2": 36.9, "formula": "B88N64V30", "electron_barrier_eV": 3.09, "hole_barrier_eV": 2.69, "interface_energy_J_per_m2": 4.84, "k_mesh": [6, 4, 1], "largest_force_eV_per_angstrom": 0.338, "relaxation_settled": true, "thickest_mixed_layer_angstrom": 0.0, "contact_atoms": 54, "contact_atoms_over_3.6_angstrom_from_the_semiconductors": 34, "structure_from_the_learned_potential": {"lattice_angstrom": [[5.11, 0.0, 0.0], [0.0, 7.227, 0.0], [-1.435, 1.761, 34.358]], "species": ["V", "V", "V", "B", "B", "B", "B", "B", "B", "V", "V", "V", "V", "V", "V", "N", "N", "N", "B", "B", "B", "B", "N", "B", "N", "N", "B", "N", "N", "B", "B", "N", "N", "N", "B", "B", "B", "B", "N", "B", "B", "B", "N", "N", "N", "B", "N", "B", "B", "B", "N", "N", "B", "N", "N", "N", "N", "N", "N", "B", "B", "B", "B", "N", "N", "N", "N", "B", "B", "B", "B", "N", "N", "N", "N", "B", "B", "B", "B", "N", "N", "N", "N", "B", "B", "B", "B", "N", "N", "N", "N", "B", "B", "B", "B", "N", "N", "N", "N", "B", "B", "B", "B", "N", "N", "N", "N", "B", "B", "B", "B", "N", "B", "N", "N", "N", "B", "B", "B", "N", "B", "B", "B", "B", "N", "N", "N", "B", "N", "B", "N", "B", "N", "N", "B", "N", "B", "B", "B", "B", "N", "N", "N", "V", "V", "V", "V", "V", "V", "B", "B", "B", "B", "B", "B", "V", "V", "V", "V", "V", "V", "B", "B", "B", "B", "B", "B", "V", "V", "V", "V", "V", "V", "B", "B", "B", "B", "B", "B", "V", "V", "V"], "cartesian_positions_angstrom": [[4.79, 3.952, -13.92], [1.384, 1.536, -13.913], [3.08, 6.348, -13.906], [3.103, 2.749, -13.138], [4.803, 0.334, -13.068], [1.345, 5.142, -13.018], [3.181, 0.975, -12.799], [4.861, 5.828, -12.731], [1.43, 3.393, -12.726], [3.113, 4.595, -11.963], [4.87, 2.114, -11.708], [1.414, 6.965, -11.628], [2.368, 2.15, -11.27], [3.881, 6.981, -11.166], [0.26, 4.467, -11.121], [0.032, 6.246, -9.62], [5.083, 2.722, -9.578], [2.599, 6.32, -9.572], [3.835, 5.402, -9.554], [3.819, 1.85, -9.542], [1.353, 5.49, -9.504], [1.206, 1.845, -9.466], [2.511, 2.642, -9.463], [5.106, 3.617, -8.304], [1.257, 0.858, -8.304], [3.825, 4.489, -8.308], [2.568, 0.006, -8.298], [3.85, 0.875, -8.312], [1.292, 4.505, -8.299], [0.005, 7.201, -8.283], [2.548, 3.591, -8.277], [5.113, 2.702, -7.03], [2.56, 6.319, -7.024], [5.106, 6.307, -7.018], [3.829, 5.412, -7.009], [1.278, 1.797, -7.008], [3.842, 1.796, -7.007], [1.284, 5.421, -7.004], [2.56, 2.688, -7.006], [2.558, -0.003, -5.743], [5.113, 3.607, -5.738], [5.112, -0.004, -5.732], [3.831, 4.508, -5.746], [3.836, 0.894, -5.744], [1.286, 4.508, -5.744], [2.561, 3.597, -5.734], [1.278, 0.898, -5.747], [1.281, 5.417, -4.462], [3.836, 1.8, -4.463], [1.282, 1.802, -4.462], [5.111, 2.7, -4.468], [2.557, 6.322, -4.475], [3.835, 5.418, -4.464], [5.112, 6.317, -4.47], [2.559, 2.702, -4.464], [3.832, 4.517, -3.194], [3.832, 0.903, -3.194], [1.278, 4.517, -3.194], [1.278, 0.903, -3.194], [0.0, 0.0, -3.194], [0.0, 3.613, -3.194], [2.555, 0.0, -3.194], [2.555, 3.613, -3.194], [0.0, 6.323, -1.916], [0.0, 2.71, -1.916], [2.555, 6.323, -1.916], [2.555, 2.71, -1.916], [1.278, 1.807, -1.916], [1.278, 5.42, -1.916], [3.832, 1.807, -1.916], [3.832, 5.42, -1.916], [1.278, 0.903, -0.639], [1.278, 4.517, -0.639], [3.832, 0.903, -0.639], [3.832, 4.517, -0.639], [2.555, 3.613, -0.639], [2.555, 7.227, -0.639], [5.11, 3.613, -0.639], [5.11, 7.227, -0.639], [2.555, 2.71, 0.639], [2.555, 6.323, 0.639], [0.0, 2.71, 0.639], [0.0, 6.323, 0.639], [3.832, 5.42, 0.639], [3.832, 1.807, 0.639], [1.278, 5.42, 0.639], [1.278, 1.807, 0.639], [3.832, 4.517, 1.916], [3.832, 0.903, 1.916], [1.278, 4.517, 1.916], [1.278, 0.903, 1.916], [0.0, 0.0, 1.916], [0.0, 3.613, 1.916], [2.555, 0.0, 1.916], [2.555, 3.613, 1.916], [0.0, 6.323, 3.194], [0.0, 2.71, 3.194], [2.555, 6.323, 3.194], [2.555, 2.71, 3.194], [1.278, 1.807, 3.194], [1.278, 5.42, 3.194], [3.832, 1.807, 3.194], [3.832, 5.42, 3.194], [1.278, 4.508, 4.469], [3.832, 0.9, 4.468], [3.829, 4.51, 4.461], [1.274, 0.895, 4.47], [2.554, 3.608, 4.462], [5.108, -0.003, 4.464], [-0.001, 3.612, 4.462], [2.556, -0.001, 4.465], [2.55, 2.7, 5.742], [3.827, 5.411, 5.725], [2.546, 6.31, 5.739], [-0.004, 6.312, 5.744], [5.111, 2.699, 5.74], [3.831, 1.801, 5.736], [1.277, 1.797, 5.736], [1.272, 5.408, 5.742], [3.834, 4.505, 6.997], [2.553, 3.606, 6.998], [2.553, -0.004, 6.998], [-0.014, -0.007, 7.01], [0.005, 3.605, 7.006], [3.824, 0.899, 7.017], [1.266, 0.881, 7.023], [1.278, 4.51, 7.034], [3.82, 5.399, 8.272], [2.568, 6.311, 8.288], [1.272, 1.783, 8.281], [5.097, 6.294, 8.306], [3.841, 1.804, 8.296], [2.531, 2.659, 8.292], [0.005, 2.679, 8.307], [1.27, 5.428, 8.307], [3.793, 4.45, 9.446], [2.497, 3.654, 9.449], [2.635, 0.057, 9.515], [5.091, 3.656, 9.534], [5.109, -0.007, 9.545], [3.877, 0.901, 9.561], [1.258, 4.518, 9.586], [1.311, 0.837, 9.638], [1.498, 6.284, 11.102], [0.026, 1.576, 11.166], [3.628, 4.035, 11.272], [2.556, 1.513, 11.596], [0.899, 3.886, 11.722], [4.165, 6.351, 11.926], [0.792, 0.287, 12.727], [2.47, 5.099, 12.736], [4.197, 2.672, 12.778], [2.57, 3.324, 13.054], [4.259, 0.937, 13.06], [0.846, 5.741, 13.077], [2.552, 6.954, 13.893], [0.865, 2.126, 13.916], [4.256, 4.543, 13.928], [1.651, 4.495, 14.722], [3.353, 2.087, 14.739], [5.056, 6.918, 14.733], [5.043, 3.283, 15.579], [1.635, 0.875, 15.574], [3.332, 5.697, 15.574], [0.021, 1.543, 15.924], [1.722, 6.358, 15.921], [3.424, 3.948, 15.928], [3.407, 0.325, 16.766], [5.11, 5.142, 16.762], [1.704, 2.731, 16.765], [2.502, 5.106, 17.587], [4.207, 2.695, 17.591], [0.798, 0.286, 17.588], [0.781, 3.885, 18.426], [2.484, 1.476, 18.432], [4.185, 6.299, 18.424], [0.869, 2.141, 18.78], [2.571, 6.962, 18.778], [4.278, 4.552, 18.774], [4.259, 0.926, 19.64], [0.839, 5.749, 19.611], [2.57, 3.334, 19.6]]}, "structure_relaxed_in_r2scan": {"lattice_angstrom": [[5.11, 0.0, 0.0], [0.0, 7.227, 0.0], [-1.542, 1.761, 34.429]], "species": ["V", "V", "V", "B", "B", "B", "B", "B", "B", "V", "V", "V", "V", "V", "V", "N", "N", "N", "B", "B", "B", "B", "N", "B", "N", "N", "B", "N", "N", "B", "B", "N", "N", "N", "B", "B", "B", "B", "N", "B", "B", "B", "N", "N", "N", "B", "N", "B", "B", "B", "N", "N", "B", "N", "N", "N", "N", "N", "N", "B", "B", "B", "B", "N", "N", "N", "N", "B", "B", "B", "B", "N", "N", "N", "N", "B", "B", "B", "B", "N", "N", "N", "N", "B", "B", "B", "B", "N", "N", "N", "N", "B", "B", "B", "B", "N", "N", "N", "N", "B", "B", "B", "B", "N", "N", "N", "N", "B", "B", "B", "B", "N", "B", "N", "N", "N", "B", "B", "B", "N", "B", "B", "B", "B", "N", "N", "N", "B", "N", "B", "N", "B", "N", "N", "B", "N", "B", "B", "B", "B", "N", "N", "N", "V", "V", "V", "V", "V", "V", "B", "B", "B", "B", "B", "B", "V", "V", "V", "V", "V", "V", "B", "B", "B", "B", "B", "B", "V", "V", "V", "V", "V", "V", "B", "B", "B", "B", "B", "B", "V", "V", "V"], "cartesian_positions_angstrom": [[4.764, 4.088, -13.973], [1.384, 1.67, -13.954], [3.064, 6.492, -13.958], [3.095, 2.882, -13.175], [4.791, 0.47, -13.108], [1.312, 5.268, -13.079], [3.188, 1.129, -12.818], [4.844, 5.969, -12.794], [1.408, 3.526, -12.771], [3.086, 4.723, -12.02], [4.899, 2.244, -11.676], [1.464, 7.133, -11.893], [2.382, 2.324, -11.273], [3.895, 7.081, -11.187], [0.231, 4.646, -11.146], [0.007, 6.242, -9.606], [5.091, 2.737, -9.57], [2.606, 6.338, -9.564], [3.832, 5.436, -9.529], [3.821, 1.862, -9.545], [1.368, 5.503, -9.516], [1.194, 1.856, -9.491], [2.518, 2.66, -9.451], [5.104, 3.633, -8.317], [1.256, 0.868, -8.314], [3.823, 4.497, -8.297], [2.568, 0.008, -8.318], [3.847, 0.878, -8.318], [1.29, 4.52, -8.293], [0.005, 7.202, -8.309], [2.546, 3.612, -8.279], [5.111, 2.704, -7.026], [2.554, 6.323, -7.013], [5.11, 6.309, -7.024], [3.826, 5.417, -7.014], [1.271, 1.793, -7.016], [3.837, 1.795, -7.025], [1.282, 5.417, -7.013], [2.552, 2.693, -7.009], [2.558, -0.004, -5.746], [5.109, 3.608, -5.747], [5.109, -0.008, -5.748], [3.828, 4.506, -5.738], [3.836, 0.895, -5.744], [1.28, 4.508, -5.736], [2.554, 3.597, -5.74], [1.276, 0.89, -5.742], [1.278, 5.42, -4.47], [3.836, 1.803, -4.473], [1.277, 1.802, -4.472], [5.112, 2.707, -4.464], [2.554, 6.322, -4.464], [3.832, 5.422, -4.472], [5.111, 6.321, -4.466], [2.556, 2.702, -4.459], [3.832, 4.517, -3.194], [3.832, 0.903, -3.194], [1.278, 4.517, -3.194], [1.278, 0.903, -3.194], [0.0, 0.0, -3.194], [0.0, 3.613, -3.194], [2.555, 0.0, -3.194], [2.555, 3.613, -3.194], [0.0, 6.323, -1.916], [0.0, 2.71, -1.916], [2.555, 6.323, -1.916], [2.555, 2.71, -1.916], [1.278, 1.807, -1.916], [1.278, 5.42, -1.916], [3.832, 1.807, -1.916], [3.832, 5.42, -1.916], [1.278, 0.903, -0.639], [1.278, 4.517, -0.639], [3.832, 0.903, -0.639], [3.832, 4.517, -0.639], [2.555, 3.613, -0.639], [2.555, 7.227, -0.639], [5.11, 3.613, -0.639], [5.11, 7.227, -0.639], [2.555, 2.71, 0.639], [2.555, 6.323, 0.639], [0.0, 2.71, 0.639], [0.0, 6.323, 0.639], [3.832, 5.42, 0.639], [3.832, 1.807, 0.639], [1.278, 5.42, 0.639], [1.278, 1.807, 0.639], [3.832, 4.517, 1.916], [3.832, 0.903, 1.916], [1.278, 4.517, 1.916], [1.278, 0.903, 1.916], [0.0, 0.0, 1.916], [0.0, 3.613, 1.916], [2.555, 0.0, 1.916], [2.555, 3.613, 1.916], [0.0, 6.323, 3.194], [0.0, 2.71, 3.194], [2.555, 6.323, 3.194], [2.555, 2.71, 3.194], [1.278, 1.807, 3.194], [1.278, 5.42, 3.194], [3.832, 1.807, 3.194], [3.832, 5.42, 3.194], [1.282, 4.519, 4.47], [3.834, 0.904, 4.467], [3.83, 4.517, 4.466], [1.28, 0.905, 4.474], [2.555, 3.614, 4.463], [5.113, 0.003, 4.471], [0.003, 3.62, 4.467], [2.557, 0.003, 4.468], [2.555, 2.712, 5.74], [3.831, 5.426, 5.736], [2.551, 6.331, 5.747], [0.001, 6.327, 5.747], [5.11, 2.719, 5.748], [3.836, 1.812, 5.741], [1.274, 1.816, 5.748], [1.277, 5.425, 5.75], [3.826, 4.519, 6.996], [2.55, 3.613, 7.011], [2.555, 0.01, 7.029], [-0.007, 0.01, 7.018], [0.001, 3.621, 7.03], [3.83, 0.911, 7.007], [1.272, 0.901, 7.026], [1.281, 4.523, 7.032], [3.815, 5.436, 8.273], [2.563, 6.342, 8.31], [1.275, 1.79, 8.316], [5.1, 6.321, 8.301], [3.843, 1.818, 8.306], [2.529, 2.677, 8.304], [0.009, 2.692, 8.317], [1.269, 5.453, 8.327], [3.773, 4.476, 9.43], [2.474, 3.675, 9.446], [2.648, 0.084, 9.567], [5.068, 3.687, 9.551], [5.089, 0.035, 9.53], [3.879, 0.93, 9.546], [1.245, 4.541, 9.594], [1.287, 0.861, 9.65], [1.406, 6.428, 11.118], [-0.059, 1.689, 11.178], [3.549, 4.229, 11.272], [2.385, 1.668, 11.777], [0.771, 4.021, 11.767], [4.045, 6.507, 11.962], [0.676, 0.422, 12.772], [2.362, 5.247, 12.761], [4.101, 2.832, 12.775], [2.479, 3.486, 13.073], [4.157, 1.102, 13.083], [0.74, 5.889, 13.104], [2.448, 7.108, 13.923], [0.773, 2.278, 13.937], [4.157, 4.694, 13.965], [1.537, 4.642, 14.748], [3.243, 2.238, 14.766], [4.944, 7.067, 14.753], [4.933, 3.424, 15.602], [1.523, 1.021, 15.6], [3.22, 5.84, 15.6], [-0.086, 1.691, 15.949], [1.614, 6.506, 15.946], [3.319, 4.097, 15.952], [3.299, 0.472, 16.789], [5.0, 5.286, 16.79], [1.602, 2.88, 16.79], [2.386, 5.245, 17.61], [4.097, 2.838, 17.614], [0.682, 0.426, 17.614], [0.668, 4.029, 18.452], [2.372, 1.616, 18.452], [4.065, 6.438, 18.449], [0.764, 2.292, 18.802], [2.459, 7.106, 18.799], [4.166, 4.696, 18.804], [4.148, 1.063, 19.652], [0.727, 5.891, 19.638], [2.46, 3.475, 19.628]]}}, {"contact_face": "(010)", "contact_strains_percent": [5.3, -2.1], "area_angstrom2": 46.2, "formula": "B120N80V40", "electron_barrier_eV": 3.14, "hole_barrier_eV": 2.64, "interface_energy_J_per_m2": 4.47, "k_mesh": [6, 4, 1], "largest_force_eV_per_angstrom": 0.188, "relaxation_settled": true, "thickest_mixed_layer_angstrom": 0.0, "contact_atoms": 80, "contact_atoms_over_3.6_angstrom_from_the_semiconductors": 56, "structure_from_the_learned_potential": {"lattice_angstrom": [[2.555, 3.613, 0.0], [-7.665, 7.227, 0.0], [1.525, -1.445, 37.134]], "species": ["V", "V", "V", "V", "V", "B", "B", "B", "B", "B", "B", "B", "B", "B", "B", "V", "V", "V", "V", "V", "N", "N", "B", "N", "N", "B", "N", "B", "B", "B", "N", "B", "B", "B", "N", "N", "B", "N", "B", "N", "N", "N", "B", "N", "N", "B", "B", "N", "B", "B", "B", "N", "B", "B", "N", "N", "N", "B", "B", "N", "B", "N", "N", "B", "N", "B", "B", "N", "N", "B", "N", "N", "N", "N", "N", "B", "B", "B", "B", "B", "N", "N", "N", "N", "N", "B", "B", "B", "B", "B", "N", "N", "N", "N", "N", "B", "B", "B", "B", "B", "N", "N", "N", "N", "N", "B", "B", "B", "B", "B", "N", "N", "N", "N", "N", "B", "B", "B", "B", "B", "N", "N", "N", "N", "N", "B", "B", "B", "B", "B", "B", "N", "N", "B", "N", "B", "N", "B", "N", "B", "N", "N", "B", "N", "B", "B", "N", "N", "B", "B", "B", "N", "B", "B", "N", "N", "B", "B", "N", "N", "N", "B", "N", "B", "N", "B", "B", "N", "N", "B", "B", "B", "B", "N", "B", "N", "N", "B", "N", "N", "V", "V", "V", "V", "V", "B", "B", "B", "B", "B", "B", "B", "B", "B", "B", "V", "V", "V", "V", "V", "V", "V", "V", "V", "V", "B", "B", "B", "B", "B", "B", "B", "B", "B", "B", "V", "V", "V", "V", "V", "V", "V", "V", "V", "V", "B", "B", "B", "B", "B", "B", "B", "B", "B", "B", "V", "V", "V", "V", "V"], "cartesian_positions_angstrom": [[-2.451, 3.218, -13.787], [-2.975, 6.105, -13.761], [0.621, 3.928, -13.757], [-3.48, 8.996, -13.729], [-6.542, 8.261, -13.706], [-1.19, 5.018, -13.121], [-4.228, 4.303, -13.091], [-0.675, 2.132, -13.077], [-5.261, 10.076, -13.039], [-4.748, 7.171, -13.03], [-1.435, 6.478, -12.219], [-0.918, 3.586, -12.171], [-4.489, 5.705, -12.127], [-5.006, 8.603, -12.113], [-0.424, 0.717, -12.098], [0.252, 5.43, -11.464], [0.892, 2.559, -11.37], [-3.17, 7.498, -11.364], [-2.634, 4.673, -11.306], [-6.306, 6.768, -11.29], [-2.595, 6.27, -9.647], [-2.519, 2.724, -9.612], [-1.256, 5.49, -9.582], [-5.098, 9.892, -9.555], [-5.133, 6.328, -9.505], [-3.877, 5.493, -9.503], [0.048, 2.627, -9.483], [-3.81, 9.086, -9.476], [-1.242, 1.9, -9.456], [1.306, 1.832, -9.403], [-1.266, 4.527, -8.338], [-2.542, 3.632, -8.33], [-2.565, 7.207, -8.297], [0.019, 3.623, -8.308], [-3.849, 4.488, -8.325], [1.288, 4.508, -8.31], [0.005, -0.011, -8.294], [-3.827, 8.094, -8.298], [-5.112, 7.215, -8.263], [-6.378, 8.089, -8.259], [-2.552, 2.721, -7.042], [-2.556, 6.309, -7.035], [-1.27, 5.423, -7.024], [0.001, 2.716, -7.011], [-5.108, 9.924, -7.012], [-1.274, 1.818, -7.002], [-3.831, 5.405, -7.007], [-5.104, 6.309, -6.994], [-3.826, 9.024, -6.994], [1.277, 1.801, -6.986], [-2.548, 3.609, -5.746], [-1.272, 4.51, -5.754], [-2.549, 7.218, -5.743], [0.006, 3.614, -5.74], [1.281, 4.517, -5.742], [-3.826, 4.502, -5.745], [-3.833, 8.111, -5.737], [-0.002, -0.006, -5.734], [-5.107, 7.215, -5.725], [-6.386, 8.115, -5.729], [-1.276, 5.414, -4.469], [-2.559, 2.709, -4.475], [-0.004, 2.714, -4.469], [-3.829, 9.03, -4.46], [-2.554, 6.318, -4.475], [-3.834, 5.417, -4.462], [-1.279, 1.81, -4.461], [-5.109, 9.932, -4.467], [-5.111, 6.323, -4.464], [1.274, 1.808, -4.459], [-3.832, 8.13, -3.194], [-1.278, 4.517, -3.194], [-3.832, 4.517, -3.194], [-6.387, 8.13, -3.194], [1.278, 4.517, -3.194], [-5.11, 7.227, -3.194], [-2.555, 3.613, -3.194], [-2.555, 7.227, -3.194], [-7.665, 7.227, -3.194], [0.0, 3.613, -3.194], [-5.11, 6.323, -1.916], [-2.555, 2.71, -1.916], [-2.555, 6.323, -1.916], [-5.11, 9.936, -1.916], [0.0, 2.71, -1.916], [-3.832, 9.033, -1.916], [-1.278, 5.42, -1.916], [-3.832, 5.42, -1.916], [-6.387, 9.033, -1.916], [-1.278, 1.807, -1.916], [-3.832, 8.13, -0.639], [-1.278, 4.517, -0.639], [-3.832, 4.517, -0.639], [-6.387, 8.13, -0.639], [1.278, 4.517, -0.639], [-5.11, 7.227, -0.639], [-2.555, 3.613, -0.639], [-2.555, 7.227, -0.639], [-7.665, 7.227, -0.639], [0.0, 3.613, -0.639], [-5.11, 6.323, 0.639], [-2.555, 2.71, 0.639], [-2.555, 6.323, 0.639], [-5.11, 9.936, 0.639], [0.0, 2.71, 0.639], [-3.832, 9.033, 0.639], [-1.278, 5.42, 0.639], [-3.832, 5.42, 0.639], [-6.387, 9.033, 0.639], [-1.278, 1.807, 0.639], [-3.832, 8.13, 1.916], [-1.278, 4.517, 1.916], [-3.832, 4.517, 1.916], [-6.387, 8.13, 1.916], [1.278, 4.517, 1.916], [-5.11, 7.227, 1.916], [-2.555, 3.613, 1.916], [-2.555, 7.227, 1.916], [-7.665, 7.227, 1.916], [0.0, 3.613, 1.916], [-5.11, 6.323, 3.194], [-2.555, 2.71, 3.194], [-2.555, 6.323, 3.194], [-5.11, 9.936, 3.194], [0.0, 2.71, 3.194], [-3.832, 9.033, 3.194], [-1.278, 5.42, 3.194], [-3.832, 5.42, 3.194], [-6.387, 9.033, 3.194], [-1.278, 1.807, 3.194], [-2.547, 3.612, 4.463], [1.279, 4.514, 4.459], [-3.828, 4.516, 4.468], [0.004, 3.614, 4.457], [-1.273, 4.52, 4.47], [-2.552, 7.227, 4.466], [-3.83, 8.132, 4.476], [-0.001, -0.006, 4.465], [-6.393, 8.129, 4.478], [-5.11, 7.229, 4.47], [-2.548, 2.694, 5.73], [0.003, 2.697, 5.73], [-1.268, 1.796, 5.721], [-2.549, 6.327, 5.751], [-1.276, 5.42, 5.739], [-3.822, 5.425, 5.735], [-5.1, 9.921, 5.746], [-5.104, 6.319, 5.755], [1.282, 1.803, 5.744], [-3.823, 9.027, 5.753], [-2.548, 3.607, 6.985], [1.284, 4.5, 6.987], [0.003, 3.608, 6.989], [-2.548, 7.237, 7.012], [-1.277, 4.51, 7.013], [-3.825, 4.52, 7.003], [-0.002, -0.016, 7.008], [-5.101, 7.232, 7.029], [-6.391, 8.117, 7.033], [-3.824, 8.142, 7.048], [-2.545, 2.668, 8.255], [-1.281, 1.795, 8.255], [0.002, 2.674, 8.288], [-1.274, 5.413, 8.297], [-2.546, 6.316, 8.314], [1.268, 1.793, 8.297], [-3.811, 5.431, 8.303], [-5.129, 9.915, 8.324], [-5.1, 6.328, 8.333], [-3.828, 9.056, 8.336], [-2.526, 3.636, 9.4], [-2.524, 7.336, 9.451], [0.016, 3.664, 9.474], [-3.778, 4.435, 9.476], [-0.06, 0.078, 9.5], [1.241, 4.53, 9.499], [-1.27, 4.474, 9.554], [-5.102, 7.299, 9.573], [-3.814, 8.143, 9.61], [-6.44, 8.077, 9.64], [0.074, 4.961, 11.289], [-6.478, 6.476, 11.298], [0.652, 2.078, 11.358], [-2.948, 4.363, 11.366], [-3.586, 7.236, 11.458], [-1.708, 6.137, 12.095], [-1.183, 3.182, 12.111], [1.89, 3.898, 12.123], [-4.761, 5.391, 12.166], [-5.276, 8.284, 12.213], [-0.923, 1.751, 13.026], [-1.435, 4.656, 13.036], [-1.961, 7.552, 13.072], [-5.512, 9.723, 13.084], [-5.031, 6.825, 13.114], [-2.718, 2.841, 13.704], [0.346, 3.576, 13.725], [-3.22, 5.734, 13.752], [-6.814, 7.911, 13.756], [-3.737, 8.637, 13.782], [-1.952, 7.546, 15.409], [-5.015, 6.827, 15.425], [-5.533, 9.715, 15.416], [-0.93, 1.764, 15.392], [-1.441, 4.654, 15.388], [-3.74, 8.63, 16.082], [-6.807, 7.908, 16.073], [0.345, 3.571, 16.059], [-2.718, 2.847, 16.053], [-3.228, 5.738, 16.07], [-3.482, 7.184, 17.083], [-6.552, 6.463, 17.083], [0.599, 2.127, 17.073], [0.091, 5.017, 17.062], [-2.972, 4.292, 17.068], [-5.274, 8.27, 17.744], [1.877, 3.934, 17.734], [-1.187, 3.211, 17.729], [-1.694, 6.1, 17.734], [-4.76, 5.378, 17.743], [-3.486, 7.185, 19.4], [-6.548, 6.461, 19.399], [0.605, 2.126, 19.39], [0.09, 5.018, 19.384], [-2.977, 4.295, 19.392], [-5.27, 8.267, 20.062], [1.883, 3.932, 20.047], [-1.187, 3.211, 20.045], [-1.701, 6.101, 20.054], [-4.763, 5.378, 20.066], [-5.017, 6.823, 21.077], [-5.528, 9.713, 21.06], [-0.93, 1.765, 21.047], [-1.443, 4.658, 21.054], [-1.954, 7.546, 21.068], [-6.807, 7.908, 21.721], [0.35, 3.576, 21.704], [-2.722, 2.851, 21.712], [-3.228, 5.739, 21.737], [-3.74, 8.629, 21.742]]}, "structure_relaxed_in_r2scan": {"lattice_angstrom": [[2.555, 3.613, 0.0], [-7.665, 7.227, 0.0], [1.516, -1.472, 37.093]], "species": ["V", "V", "V", "V", "V", "B", "B", "B", "B", "B", "B", "B", "B", "B", "B", "V", "V", "V", "V", "V", "N", "N", "B", "N", "N", "B", "N", "B", "B", "B", "N", "B", "B", "B", "N", "N", "B", "N", "B", "N", "N", "N", "B", "N", "N", "B", "B", "N", "B", "B", "B", "N", "B", "B", "N", "N", "N", "B", "B", "N", "B", "N", "N", "B", "N", "B", "B", "N", "N", "B", "N", "N", "N", "N", "N", "B", "B", "B", "B", "B", "N", "N", "N", "N", "N", "B", "B", "B", "B", "B", "N", "N", "N", "N", "N", "B", "B", "B", "B", "B", "N", "N", "N", "N", "N", "B", "B", "B", "B", "B", "N", "N", "N", "N", "N", "B", "B", "B", "B", "B", "N", "N", "N", "N", "N", "B", "B", "B", "B", "B", "B", "N", "N", "B", "N", "B", "N", "B", "N", "B", "N", "N", "B", "N", "B", "B", "N", "N", "B", "B", "B", "N", "B", "B", "N", "N", "B", "B", "N", "N", "N", "B", "N", "B", "N", "B", "B", "N", "N", "B", "B", "B", "B", "N", "B", "N", "N", "B", "N", "N", "V", "V", "V", "V", "V", "B", "B", "B", "B", "B", "B", "B", "B", "B", "B", "V", "V", "V", "V", "V", "V", "V", "V", "V", "V", "B", "B", "B", "B", "B", "B", "B", "B", "B", "B", "V", "V", "V", "V", "V", "V", "V", "V", "V", "V", "B", "B", "B", "B", "B", "B", "B", "B", "B", "B", "V", "V", "V", "V", "V"], "cartesian_positions_angstrom": [[-2.44, 3.319, -13.769], [-2.974, 6.214, -13.749], [0.648, 4.041, -13.744], [-3.465, 9.097, -13.719], [-6.523, 8.375, -13.688], [-1.183, 5.117, -13.129], [-4.22, 4.411, -13.088], [-0.661, 2.234, -13.043], [-5.235, 10.186, -13.013], [-4.736, 7.281, -13.004], [-1.424, 6.578, -12.221], [-0.885, 3.713, -12.152], [-4.494, 5.807, -12.102], [-4.986, 8.707, -12.075], [-0.405, 0.814, -12.058], [0.268, 5.539, -11.481], [0.888, 2.655, -11.38], [-3.141, 7.569, -11.379], [-2.608, 4.822, -11.311], [-6.296, 6.864, -11.275], [-2.615, 6.287, -9.67], [-2.523, 2.712, -9.62], [-1.27, 5.519, -9.571], [-5.099, 9.908, -9.541], [-5.154, 6.35, -9.493], [-3.916, 5.502, -9.52], [0.047, 2.644, -9.493], [-3.826, 9.093, -9.495], [-1.225, 1.914, -9.425], [1.307, 1.818, -9.441], [-1.272, 4.534, -8.343], [-2.546, 3.642, -8.342], [-2.574, 7.219, -8.318], [0.016, 3.633, -8.326], [-3.853, 4.495, -8.33], [1.283, 4.514, -8.303], [0.004, -0.006, -8.311], [-3.832, 8.101, -8.296], [-5.12, 7.229, -8.277], [-6.382, 8.102, -8.26], [-2.55, 2.723, -7.041], [-2.56, 6.31, -7.042], [-1.272, 5.428, -7.04], [-0.0, 2.727, -7.012], [-5.115, 9.93, -7.008], [-1.27, 1.822, -7.011], [-3.844, 5.41, -7.019], [-5.11, 6.312, -6.997], [-3.834, 9.029, -7.01], [1.272, 1.807, -7.0], [-2.554, 3.618, -5.754], [-1.277, 4.522, -5.755], [-2.558, 7.222, -5.751], [0.002, 3.621, -5.744], [1.279, 4.525, -5.743], [-3.834, 4.511, -5.746], [-3.834, 8.121, -5.739], [-0.002, -0.003, -5.738], [-5.113, 7.22, -5.735], [-6.392, 8.128, -5.731], [-1.277, 5.423, -4.474], [-2.554, 2.711, -4.474], [0.001, 2.713, -4.467], [-3.832, 9.032, -4.466], [-2.555, 6.321, -4.475], [-3.833, 5.421, -4.466], [-1.275, 1.812, -4.466], [-5.109, 9.934, -4.463], [-5.11, 6.321, -4.462], [1.278, 1.808, -4.464], [-3.832, 8.13, -3.194], [-1.278, 4.517, -3.194], [-3.832, 4.517, -3.194], [-6.387, 8.13, -3.194], [1.278, 4.517, -3.194], [-5.11, 7.227, -3.194], [-2.555, 3.613, -3.194], [-2.555, 7.227, -3.194], [-7.665, 7.227, -3.194], [0.0, 3.613, -3.194], [-5.11, 6.323, -1.916], [-2.555, 2.71, -1.916], [-2.555, 6.323, -1.916], [-5.11, 9.936, -1.916], [0.0, 2.71, -1.916], [-3.832, 9.033, -1.916], [-1.278, 5.42, -1.916], [-3.832, 5.42, -1.916], [-6.387, 9.033, -1.916], [-1.278, 1.807, -1.916], [-3.832, 8.13, -0.639], [-1.278, 4.517, -0.639], [-3.832, 4.517, -0.639], [-6.387, 8.13, -0.639], [1.278, 4.517, -0.639], [-5.11, 7.227, -0.639], [-2.555, 3.613, -0.639], [-2.555, 7.227, -0.639], [-7.665, 7.227, -0.639], [0.0, 3.613, -0.639], [-5.11, 6.323, 0.639], [-2.555, 2.71, 0.639], [-2.555, 6.323, 0.639], [-5.11, 9.936, 0.639], [0.0, 2.71, 0.639], [-3.832, 9.033, 0.639], [-1.278, 5.42, 0.639], [-3.832, 5.42, 0.639], [-6.387, 9.033, 0.639], [-1.278, 1.807, 0.639], [-3.832, 8.13, 1.916], [-1.278, 4.517, 1.916], [-3.832, 4.517, 1.916], [-6.387, 8.13, 1.916], [1.278, 4.517, 1.916], [-5.11, 7.227, 1.916], [-2.555, 3.613, 1.916], [-2.555, 7.227, 1.916], [-7.665, 7.227, 1.916], [0.0, 3.613, 1.916], [-5.11, 6.323, 3.194], [-2.555, 2.71, 3.194], [-2.555, 6.323, 3.194], [-5.11, 9.936, 3.194], [0.0, 2.71, 3.194], [-3.832, 9.033, 3.194], [-1.278, 5.42, 3.194], [-3.832, 5.42, 3.194], [-6.387, 9.033, 3.194], [-1.278, 1.807, 3.194], [-2.555, 3.614, 4.464], [1.275, 4.516, 4.463], [-3.831, 4.52, 4.47], [-0.001, 3.615, 4.462], [-1.278, 4.516, 4.466], [-2.553, 7.232, 4.468], [-3.831, 8.133, 4.478], [-0.005, 0.001, 4.466], [-6.391, 8.127, 4.476], [-5.11, 7.232, 4.472], [-2.558, 2.71, 5.735], [-0.004, 2.708, 5.738], [-1.28, 1.803, 5.734], [-2.554, 6.336, 5.749], [-1.28, 5.421, 5.74], [-3.831, 5.431, 5.746], [-5.112, 9.935, 5.748], [-5.109, 6.334, 5.758], [1.273, 1.808, 5.749], [-3.832, 9.042, 5.756], [-2.558, 3.616, 7.004], [1.279, 4.507, 6.995], [0.0, 3.611, 7.012], [-2.548, 7.246, 7.018], [-1.28, 4.512, 7.008], [-3.831, 4.534, 7.013], [-0.009, -0.007, 7.021], [-5.103, 7.241, 7.042], [-6.392, 8.121, 7.04], [-3.826, 8.148, 7.045], [-2.548, 2.681, 8.262], [-1.286, 1.808, 8.277], [0.001, 2.681, 8.297], [-1.272, 5.415, 8.312], [-2.548, 6.323, 8.309], [1.259, 1.8, 8.318], [-3.814, 5.442, 8.327], [-5.13, 9.914, 8.331], [-5.103, 6.342, 8.342], [-3.822, 9.064, 8.346], [-2.524, 3.626, 9.441], [-2.501, 7.339, 9.431], [0.007, 3.672, 9.495], [-3.784, 4.454, 9.493], [-0.086, 0.082, 9.518], [1.233, 4.544, 9.495], [-1.265, 4.486, 9.54], [-5.106, 7.323, 9.574], [-3.804, 8.132, 9.626], [-6.451, 8.092, 9.67], [0.08, 5.043, 11.278], [-6.446, 6.61, 11.31], [0.676, 2.133, 11.378], [-2.968, 4.438, 11.387], [-3.58, 7.324, 11.482], [-1.699, 6.212, 12.061], [-1.17, 3.268, 12.076], [1.881, 3.98, 12.1], [-4.734, 5.498, 12.158], [-5.272, 8.365, 12.223], [-0.918, 1.84, 13.004], [-1.42, 4.744, 13.014], [-1.956, 7.632, 13.049], [-5.511, 9.811, 13.088], [-5.031, 6.903, 13.131], [-2.707, 2.932, 13.692], [0.354, 3.656, 13.717], [-3.199, 5.826, 13.748], [-6.822, 8.0, 13.75], [-3.734, 8.717, 13.772], [-1.941, 7.629, 15.395], [-5.002, 6.908, 15.424], [-5.519, 9.797, 15.41], [-0.922, 1.844, 15.382], [-1.429, 4.736, 15.381], [-3.727, 8.712, 16.069], [-6.798, 7.989, 16.06], [0.355, 3.653, 16.044], [-2.709, 2.931, 16.04], [-3.216, 5.822, 16.058], [-3.47, 7.265, 17.07], [-6.542, 6.544, 17.07], [0.609, 2.209, 17.058], [0.101, 5.098, 17.048], [-2.963, 4.373, 17.054], [-5.264, 8.35, 17.728], [1.888, 4.015, 17.718], [-1.176, 3.292, 17.715], [-1.686, 6.181, 17.718], [-4.748, 5.458, 17.732], [-3.475, 7.264, 19.382], [-6.537, 6.541, 19.377], [0.614, 2.205, 19.368], [0.1, 5.095, 19.366], [-2.968, 4.375, 19.371], [-5.262, 8.346, 20.043], [1.896, 4.011, 20.026], [-1.179, 3.289, 20.026], [-1.69, 6.181, 20.033], [-4.753, 5.458, 20.049], [-5.008, 6.904, 21.057], [-5.516, 9.794, 21.039], [-0.917, 1.844, 21.026], [-1.435, 4.734, 21.034], [-1.944, 7.624, 21.048], [-6.796, 7.988, 21.701], [0.361, 3.653, 21.672], [-2.711, 2.927, 21.683], [-3.22, 5.816, 21.71], [-3.728, 8.709, 21.716]]}}], "notes_on_the_results": {"notes": ["the search could add or remove atoms at the chemical potentials given, as if from a reservoir, and the interface energy includes what that gained; had the two crystals been their only source, with pure elements left over, the same cells would give 5.13 J/m², or less if those elements reacted in turn"]}, "run_times": ["structure search with the learned potential PET-MAD, 5 runs (126 to 288 atoms): 1,142 to 1,915 s each on 16 vCPUs (AMD EPYC).", "r²SCAN relaxation in our DFT code, 3 runs (182 to 288 atoms): 302 to 770 s each on 16 vCPUs (AMD EPYC).", "r²SCAN single point in our DFT code (288 atoms): 1,557 s on 16 vCPUs (AMD EPYC).", "r²SCAN single point in our DFT code, 2 runs (182 to 240 atoms): 122 to 288 s each on 16 vCPUs (AMD EPYC)."]}